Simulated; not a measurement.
{"formula": "Nb6MnRh", "space_group": "Pm-3", "property": "magnetic moments under pressure", "method": {"name": "r²SCAN, from cells of slightly less and more volume with the shape and atoms relaxed, at 0 K", "program": "dft", "known_error": "In our tests of r²SCAN on three strongly magnetic metals, the net moment's fall with pressure was within 12% of the measured one in two of them, but three times too small in YFe₂, and in 29 crystals whose d ln m/d ln V was 1 or more, another meta-GGA found no magnetic order in half, and typically differed by a factor of two in the rest."}, "notes": ["The remaining notes are on the crystal's structure and ground state.", "r²SCAN can give a metal moments that are too large, or that the real one lacks, and can choose the wrong order."], "structure": {"cell": {"a": 5.153}, "sites": [["Nb", "6f", 0.2506, 0, 0.5], ["Mn", "1a", 0, 0, 0], ["Rh", "1b", 0.5, 0.5, 0.5]], "relaxed_in": "r²SCAN", "starting_structure": "a calculated one, made by putting other elements into a structure from the Materials Project or the Crystallography Open Database and relaxing it with the learned potential PET-OMat"}, "values": {"log_moment_slope_with_log_volume": 1.17, "hydrostatic_bulk_modulus_GPa": 182}, "ground_state": {"method": "r²SCAN", "program": "dft", "energy_above_hull_meV_per_atom": 4, "magnetic_order": "antiferromagnetic"}, "notes_on_the_results": {"notes": ["With 2% less and more volume (steps of 0.02 in ln V), and the shape and atoms relaxed, in the same magnetic order, the pressure changes by +3.79 and −3.50 GPa, which is a bulk modulus of 182 GPa.", "The integral of the spin density's size, which is 0.52 μB per atom, changes by −2.42% when squeezed and by +2.27% when stretched, so d ln m/d ln V is 1.17."]}, "run_times": {"this_property": ["r²SCAN relaxation in a fixed cell, 3 runs (16 atoms, 7×7×7 k-mesh, spin-polarised, 3 steps): 20 to 27 s each on 16 vCPUs (Intel Xeon), summing to 69 s."]}}